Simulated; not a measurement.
{"step": "CH3OH* → CH3O* + H*", "face": "CsCl-type RuSi(110)", "about": "Part of a network of reactions for the thermal atomic layer deposition of RuSi on itself. The slab was cut from the crystal at rev-vdW-DF2's lattice (a = 2.931 Å), and is 6.3 Å thick, with its lowest 50% of atoms held and Ru and Si outermost. In rev-vdW-DF2 it had the lowest surface energy of 8 endings of 5 low-index faces that aren't polar, each in its smallest cell, at chemical potentials midway between those of the film's equilibria with its two neighbouring solids. In rev-vdW-DF2's tests of this slab with Cl, CO and an adatom, a finer k-mesh than the energies' moved an energy of adsorption by up to 0.03 eV (1.5%), a wider cell (where the site was the same) by 0.02 eV (1.1%), and more held layers by 0.04 eV (2.2%), where the percentages are of those energies' mean size. The film is taken to be this form of the crystal, though it may grow in another, or be amorphous.", "method": "Plane-wave PAW DFT in our DFT code. rev-vdW-DF2 made the structures and vibrations, from starts that learned potentials proposed, and r²SCAN+rVV10, optB88-vdW and RPBE are single points on those structures. optB88-vdW is close kin to rev-vdW-DF2, so their agreement shows little, and RPBE has no dispersion, so it binds large fragments too weakly. A star marks what is adsorbed. Each fragment is alone in its cell on a clean face, where a film that grows is crowded and rough. Energies are electronic, with no zero-point energy unless they say so. The slab is Ru32Si32, with its lowest 32 atoms held, in a cell of 0.97 nm² by 22.5 Å, with a dipole correction. Its k-mesh is 2×2 shifted for structures and 3×3 for energies, which are extrapolated from a Gaussian smearing of 0.2 eV. Each energy had a search for lower electronic states. rev-vdW-DF2's also tested for a magnet, and the other methods have spin only where it found one. Wavenumbers are with the slab held still, so by the reduced mass the stretch of a bond to one of its atoms is too low, by up to about half where that atom is much the lighter. Reactants and products are each at their lowest found, and apart, from runs that aren't among those timed here. Free molecules and solids were relaxed in rev-vdW-DF2 too, in cells and meshes of their own, and each method has one cutoff for them and the slab. Atoms count as bonded within 1.22 times the sum of their covalent radii plus 0.1 Å, and hollows of different stacking aren't told apart.", "search": "The learned potential PET-MAD began 18 scans and 40 guesses with the bonds half made, and refined the lowest, which it also tried at 24 other places. Another learned potential climbed from 32 copies of the lowest tops. DFT tried 4 of the lowest paths, and a lower one may exist. Moves between sites and conformers are taken to be faster than the step. One calculator jumped between all these structures, which is the likely cause of any warning on its trajectory's energy.", "known_errors": ["Against 15 barriers of small molecules on Ru, Rh, Ir and NiAl, derived from measurements (three are those of functionals that match molecular beams, one of them RPBE), the mean absolute error was 0.41 eV (46% of the mean size) in rev-vdW-DF2, 0.50 (55%) in r²SCAN+rVV10, 0.35 (39%) in optB88-vdW and 0.16 (18%) in RPBE. On average rev-vdW-DF2 put the 7 from the gas 0.56 eV (77%) too low, the 5 splittings on the surface 0.29 eV (31%) too low and the 3 recombinations 0.28 eV (22%) too high. In rev-vdW-DF2, 29 differences between them of over 0.2 eV (0.87 on average) were 58% off, and 86% had the right sign. So rev-vdW-DF2 missed our pass mark (0.2 eV and 25%, with differences under 50% off and 85% right in sign). RPBE met it. Trends between faces are barely tested. No measured case had a halogen, a precursor or a large ligand, or was on Mo or a silicide.", "A random 162 steps were searched again on PET-MAD alone, about three times as hard and from another seed. In rev-vdW-DF2 its top was over 0.1 eV lower (about 14% of a typical barrier) in 24, and that much higher in 11. Only 10 of the lower ones were converged saddles that lead to the products, and those were at most 0.5 eV lower.", "As a test of the program alone, VASP made r²SCAN+rVV10 single points on the same structures for 1099 steps of smaller fragments without spin. Its barriers differed from our DFT code's by a mean 0.004 eV (0.6% of their mean size), and by at most 0.03."], "outcome": "The top is a saddle that was converged on DFT's forces, with a negative curvature along its mode. DFT relaxations from its two sides gave the structures before and after it. Those could stop at 0.05 eV/Å, so either may be a shelf and no true minimum.", "top_above_the_reactants_eV": {"rev-vdW-DF2": 0.69, "r²SCAN+rVV10": 0.86, "optB88-vdW": 0.64, "RPBE": 0.75, "range": "0.22 eV, 30% of their mean size (0.22 eV without RPBE)"}, "top_above_the_free_molecule_eV": {"rev-vdW-DF2": 0.1, "r²SCAN+rVV10": 0.15, "optB88-vdW": 0.04, "RPBE": 0.73, "range": "0.69 eV, 271% of their mean size (0.11 eV without RPBE)", "signs": "agree"}, "reaction_energy_eV": {"rev-vdW-DF2": -0.18, "r²SCAN+rVV10": -0.12, "optB88-vdW": -0.33, "RPBE": -0.18, "range": "0.21 eV, 104% of their mean size (0.21 eV without RPBE)", "signs": "agree"}, "rates": {"about": "By transition-state theory, at kT/h over the highest in free energy of the top and the two sides, with no tunnelling, diffusion or count of equivalent paths. Where two fragments meet, a constant is per site, and is to be multiplied by both coverages. The adsorbate's atoms vibrate harmonically on a rigid slab, with imaginary modes and those under 50 cm⁻¹ raised to that, which understates the entropy of what is loosely bound.", "°C": [200, 300, 400], "forward": {"rev-vdW-DF2_zero_point_change_to_the_top_eV": -0.2, "rev-vdW-DF2_prefactor_over_the_top_at_300_°C_per_s": "2.4e+12", "log10_rate_constant_per_s": {"rev-vdW-DF2": [7.1, 8.1, 8.7], "r²SCAN+rVV10": [5.3, 6.5, 7.5], "optB88-vdW": [7.6, 8.5, 9.1], "RPBE": [6.4, 7.5, 8.3], "range": [2.3, 2.0, 1.6], "range_without_RPBE": [2.3, 2.0, 1.6]}}, "backward": {"rev-vdW-DF2_zero_point_change_to_the_top_eV": -0.05, "rev-vdW-DF2_prefactor_over_the_top_at_300_°C_per_s": "2.0e+12", "log10_rate_constant_per_s": {"rev-vdW-DF2": [3.5, 5.0, 6.1], "r²SCAN+rVV10": [2.3, 4.1, 5.3], "optB88-vdW": [2.4, 4.1, 5.4], "RPBE": [2.8, 4.5, 5.7], "range": [1.2, 0.9, 0.8], "range_without_RPBE": [1.2, 0.9, 0.8]}}, "from_the_gas": {"about": "Of an ideal gas that is trapped at every collision, and then either leaves or takes this step, on 15 sites a nm².", "collisions_per_site_and_s_at_10_Pa": [14000.0, 13000.0, 12000.0], "log10_chance_per_collision": {"rev-vdW-DF2": [-3.4, -3.4, -3.3], "r²SCAN+rVV10": [-4.0, -3.8, -3.7], "optB88-vdW": [-2.7, -2.8, -2.8], "RPBE": [-10.1, -8.9, -8.0], "range": [7.4, 6.1, 5.2], "range_without_RPBE": [1.3, 1.0, 0.9]}}}, "in_rev-vdW-DF2": {"apart": {"CH3OH*": "O to 1 Ru", "CH3O*": "O to 1 Si", "H*": "H to 1 Ru"}, "along_the_path": {"before": {"eV_against_the_top_on_the_structures_mesh": -0.5, "parting_O5–H6_Å": 0.98, "bonded": "O to 1 Si"}, "top": {"eV_against_the_top_on_the_structures_mesh": 0.0, "parting_O5–H6_Å": 1.31, "bonded": "O to 1 Si; H to 1 Ru"}, "after": {"eV_against_the_top_on_the_structures_mesh": -0.91, "parting_O5–H6_Å": 2.67, "bonded": "O to 1 Si; H to 1 Ru"}}, "at_the_top": {"bonds_to_the_slab_Å": {"O5–Si(s)": [1.83], "H6–Ru(s)": [1.91]}, "own_bonds_Å": {"C1–H2": 1.1, "C1–H3": 1.1, "C1–H4": 1.1, "C1–O5": 1.45}, "bader_charge_e": -0.43, "bader_charges_e": {"C1": 0.43, "H2": 0.04, "H3": 0.03, "H4": 0.03, "O5": -1.19, "H6": 0.23}, "work_function_eV": {"clean": 5.14, "with_it": 4.6}, "d_band_centre_of_the_bonded_atoms_when_clean_eV": -1.33, "largest_move_of_a_slab_atom_Å": 0.45, "wavenumbers_cm-1": "1225i 68 98 115 202 258 424 683 941 1085 1127 1169 1403 1426 1434 2923 3000 3041", "structure_Å": "C1 0.00 0.00 3.17; H2 0.44 -1.01 3.14; H3 -0.43 0.20 4.16; H4 0.78 0.74 2.93; O5 -1.06 0.06 2.19; H6 -1.33 1.21 1.61; Si(s) -0.82 -0.43 0.45; Ru(s) -1.66 1.95 -0.12"}}, "notes": ["No barrier was sought between the gas and its adsorbed state."], "run_times": ["a search for a fragment's poses with the learned potential PET-MAD (70 atoms): 169 s on 16 vCPUs (AMD EPYC).", "a search for a step's saddles with the learned potential PET-MAD (70 atoms): 1,138 s on 16 vCPUs (AMD EPYC).", "rev-vdW-DF2 search for a saddle and its ends in our DFT code, with the learned potential PET-MAD choosing the steps, 2 runs (70 atoms): 299 to 756 s each on 16 vCPUs (AMD EPYC).", "rev-vdW-DF2 relaxation of a slab in our DFT code (64 atoms): 22 s on 16 vCPUs (AMD EPYC).", "rev-vdW-DF2 single point on a slab in our DFT code, with a search for lower electronic states, 3 runs (64 to 70 atoms): 13 to 150 s each on 16 vCPUs (AMD EPYC).", "r²SCAN+rVV10 single point on a slab in our DFT code, with a search for lower electronic states, 2 runs (64 to 70 atoms): 57 to 127 s each on 16 vCPUs (AMD EPYC).", "optB88-vdW single point on a slab in our DFT code, with a search for lower electronic states, 2 runs (64 to 70 atoms): 25 to 49 s each on 16 vCPUs (AMD EPYC).", "RPBE single point on a slab in our DFT code, with a search for lower electronic states, 2 runs (64 to 70 atoms): 15 to 34 s each on 16 vCPUs (AMD EPYC).", "searches for saddles and their ends with a learned potential, and not DFT (70 atoms): 21 s on one shared H100.", "rev-vdW-DF2 force constants of an adsorbate by finite differences in our DFT code (70 atoms): 635 s on 16 vCPUs (AMD EPYC)."]}